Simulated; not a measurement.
{"formula": "FeCr2S4", "space_group": "C2/m", "property": "phonon spectrum", "method": {"name": "harmonic phonons by finite displacements in r²SCAN", "program": "The DFT code for the forces and phonopy 4.13 for the interpolation, with our own scripts for the force constants and sums"}, "notes": ["The force constants are from frozen waves at 6 distinct wavevectors, on a superlattice that is at least 6 Å across.", "The electrons are smeared by 0.15 eV, which weakens any anomaly that comes from the Fermi surface.", "The zone's boundary is listed only where a wave doubles the cell.", "The forces are those of its calculated ferrimagnetic order at 0 K.", "The k-points can move a metal's low modes far: in our tests a denser mesh raised one by half in one metal, and made a large imaginary one real in another.", "The dispersion's lines are in the reciprocal axes of the conventional cell, and run from Γ up to the wave that doubles the primitive cell. A point with * is interpolated, which is least sure for the lowest branches, and can make a real mode imaginary. On a superlattice under 10 Å across, a low mode with * can be off by half or more, as one was in our test of HfVGe.", "r²SCAN can invent an imaginary mode in a magnetic metal: in our test it gave a stable ferromagnet (hcp Co) a large one, in two programs.", "A negative frequency is an imaginary one.", "Wavevectors q are in the reciprocal axes of the conventional cell.", "The remaining notes are on the crystal's structure and ground state.", "A real form can lie above another if it is made at high pressure or temperature. DFT can also misrank two forms, as r²SCAN puts rutile above anatase, and hcp Co above bcc.", "r²SCAN's large moments can open a gap in a chalcogenide or pnictide of Fe, Co or Ni that is really a metal, as FeSe is, though a real gap may also be over twice as wide.", "r²SCAN can choose the wrong magnetic order, or give one to a crystal that really has none."], "caution": "Some of these results are doubtful; see the notes after them.", "values": {"has_imaginary_modes": null, "most_imaginary_frequency_cm-1": null, "most_imaginary_at": null, "highest_frequency_cm-1": null, "optical_frequencies_at_gamma_cm-1": null, "frequencies_at_zone_boundary_cm-1": null, "dispersion_cm-1": null, "density_of_states": null, "mean_frequency_cm-1": null, "zero_point_energy_meV_per_atom": null, "vibrational_entropy_J_per_K_mol_atoms": null, "isochoric_heat_capacity_J_per_K_mol_atoms": null}, "structure": {"cell": {"a": 12.849, "b": 3.458, "c": 6.03, "beta": 118.29}, "sites": [["Fe", "2a", 0, 0, 0], ["Cr", "4i", 0.2609, 0, 0.2715], ["S", "4i", 0.1299, 0, 0.4519], ["S", "4i", 0.366, 0, 0.0291]], "relaxed_in": "r²SCAN", "starting_structure": "a calculated one from the Materials Project"}, "ground_state": {"method": "r²SCAN", "program": "dft", "energy_above_hull_meV_per_atom": 30, "magnetic_order": "ferrimagnetic", "kind_of_order_is_decided_in_this_method": false}, "notes_on_the_results": {"notes": ["Harmonic force constants are symmetric, but those from this crystal's frozen waves depart from that by up to 3.7 eV/Å², where under 0.01 is usual. So the waves' forces are unsound, perhaps because the electrons didn't keep one state as the atoms moved, and they don't show whether the crystal would distort. None of the spectrum's numbers counts as a value.", "The imaginary modes weren't calculated again with more k-points, although too few can make one where the bands are steep.", "There are imaginary modes at 2 of the 6 wavevectors that were calculated. The lowest calculated mode is 314i cm⁻¹ at q = (1/2, 1/2, 1/2). It has 75% of its kinetic energy on Cr and 25% on S. Cr moves furthest.", "The sums over the modes don't count as values, since they need every mode to be real. With every imaginary mode, which is 4.5% of all, taken as a real one of the same size, the sums over the zone give a mean frequency of 237 cm⁻¹, a zero-point energy of 44.0 meV per atom, and at 298 K an entropy of 25.5 and a heat capacity of 22.1 J/(K·mol of atoms).", "It's calculated as a metal, without LO–TO splitting, so if the real crystal has a gap, the top of each band of modes may be too low.", "The remaining notes are on the crystal's structure and ground state.", "The crystal lies 30 meV per atom above another structure of this formula, a measured one (COD 9012149) in space group Fd-3m.", "The magnetic order is undecided, since the lowest states are too close to rank with confidence.", "The gap depends on the order: in r²SCAN and on the same k-points, another state, with opposed spins and no net moment, has a gap of 0.50 eV."], "on_the_method": {"known_error": "This calculation's forces are unsound, so the errors that the method had in our tests don't apply to it."}}, "run_times": {"this_property": ["r²SCAN single point, 65 runs (spin-polarised): from 65 s (7 atoms, 768 k-points) to 5.3 min (14 atoms, 384 k-points) on 16 vCPUs (AMD EPYC), summing to 3.1 h.", "phonopy, phonon spectrum and thermal properties from given force constants (7 atoms): 2 s on 4 vCPUs (Intel Xeon).", "phonopy, phonon density of states from given force constants (7 atoms): 2 s on 4 vCPUs (Intel Xeon).", "phonopy, phonon dispersion from given force constants (7 atoms): 1 s on 4 vCPUs (Intel Xeon).", "Together these used 50 vCPU-hours."]}}